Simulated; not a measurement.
{"conductor": "Al (fcc)", "boundary": "Σ97 (940)[001] symmetric tilt boundary", "disorientation_deg": 42.1, "series": ["The resistance of grain boundaries in Al (fcc): symmetric tilt about [001]", "The resistance of the Σ97 (940)[001] symmetric tilt boundary in cubic conductors"], "method": "Landauer transmission at zero bias between two semi-infinite perfect crystals, from plane-wave PAW DFT in our DFT code, in r²SCAN, PBEsol and LAK (the meta-GGA of Lebeda, Aschebrock and Kümmel), all on one structure. The junction's potential comes from a slab of 287 atoms, with about 15 Å or more of each crystal, k-points that span 38 Å or more, a Gaussian smearing of 0.1 eV and no search for lower electronic states. Each crystal's potential comes from a bulk run of its own. The plane waves fade out smoothly around 300 eV in r²SCAN, 300 eV in PBEsol and 570 eV in LAK. The conductance per area, G, is averaged over the electrons' energies at 300 K, with the atoms at rest, and is summed over 402 inequivalent k-points in r²SCAN, which the program refined. With G₁ and G₂ the perfect crystals' ballistic conductances, the specific resistance is 1/G − (1/G₁ + 1/G₂)/2, a formula that takes the arriving electrons' directions to be randomised. 1 fΩ m² is 10⁻¹⁵ Ω m². In r²SCAN, PBEsol and LAK we left out the program's second self-consistent run, at 300 K and on refined k-points.", "structure_found_by": "The clean boundary is flat, ordered and at 0 K. 1,257 trials on interatomic potentials, ranked by the learned potential PET-MAD, proposed its forms. r²SCAN relaxed the best in a periodic bicrystal, whose boundaries are about 16 Å apart, and this is the lowest that ended soundly, or the simplest that ties with it. It was then set between two perfect crystals at r²SCAN's lattice, which were held at the offset of that bicrystal's grains, and r²SCAN relaxed the 29 Å between them again, in a slab with about 7 Å or more of each.", "tests": "On 15 ordered grain boundaries in 11 conductors, 25 Å of each crystal in the slab changed the resistance by at most 0.5%. Relaxing a region about 10 Å thicker around each of those boundaries changed its resistance by at most 2%. As a second code, SIESTA with TBtrans repeated 200 of our smaller ordered boundaries in PBEsol, on the same structures and by the same formula. Of those, 95 had a guest, and 183 were drawn at random. It gave no result on 2 more. Our DFT code's whole resistance differed from SIESTA's by a median 1.3%, and by at most 20%.", "lab_check": "This method missed its lab check. As a share of what measured polycrystals show for each boundary crossed, which is itself uncertain by up to twofold, the median resistance of clean coincidence boundaries was about 90% in Al, 20% in Cu and 20% in Ni. Against less certain measurements it was about 50% in Au and 80% in Mo. Aluminium's coherent twin resisted 9 times as much as in its one measurement, in each of two programs. Earlier studies by this method missed too, as real boundaries in bulk metals resisted more than the calculated ones.", "results": {"r²SCAN": {"specific_resistance_fOhm_m2": 0.415, "conductance_per_fOhm_m2": 0.8924, "perfect_crystal's_ballistic_conductance_per_fOhm_m2": 1.42, "percent_of_channels_reflected": 37.0, "program's_estimate_of_the_k_sum's_error_in_the_conductance_percent": 0.8}, "PBEsol": {"specific_resistance_fOhm_m2": 0.367, "conductance_per_fOhm_m2": 0.9672, "perfect_crystal's_ballistic_conductance_per_fOhm_m2": 1.5, "percent_of_channels_reflected": 35.5, "program's_estimate_of_the_k_sum's_error_in_the_conductance_percent": 0.9}, "LAK": {"specific_resistance_fOhm_m2": 0.429, "conductance_per_fOhm_m2": 0.871, "perfect_crystal's_ballistic_conductance_per_fOhm_m2": 1.39, "percent_of_channels_reflected": 37.3, "program's_estimate_of_the_k_sum's_error_in_the_conductance_percent": 0.8}}, "range_across_methods_as_percent_of_their_mean": 15.2, "resistivity_that_one_such_boundary_across_a_line_every_10_nm_would_add_uOhm_cm": {"r²SCAN": 4.15, "PBEsol": 3.67, "LAK": 4.29}, "copper_calculated_likewise": {"boundary": "Σ97 (940)[001] symmetric tilt boundary", "specific_resistance_fOhm_m2": {"r²SCAN": 0.149, "PBEsol": 0.147, "LAK": 0.153}, "this_boundary's_over_that": {"r²SCAN": 2.8, "PBEsol": 2.5, "LAK": 2.8}}, "the_boundary": {"about": "In r²SCAN, for the clean boundary in the periodic bicrystal. A bond joins atoms within 3.41 Å. An atom is disturbed if its neighbours lie, as a root mean square, over a tenth of the shortest bond from their places in either grain.", "lattice_constants_A": [3.995, 3.995, 3.995], "energy_J_m2": 0.704, "excess_volume_A3_per_A2": 0.54, "repeat's_area_A2": 78.6, "the_boundary's_plane_is": "a mirror", "disturbed_atoms_per_nm2": 29.3, "net_bonds_missing_per_nm2": 15.3, "shortest_distances_A": {"bicrystal": {"Al–Al": 2.5}, "bulk": {"Al–Al": 2.82}}}, "its_electrons": {"method": "r²SCAN", "percent_reflected_at_0.15_eV_below_the_Fermi_level_at_it_and_0.15_eV_above": [37, 37, 36]}, "structure": {"repeat_in_the_plane_A": [[3.9947, 0.0, 0.0], [-1.9973, 19.6714, 0.0]], "lower_crystal": {"fills_the_heights_below_A": 1.992, "vectors_A": [[-3.9947, 0.0, 0.0], [1.9973, -19.6714, 0.0], [-1.9973, 4.4616, 0.2028]], "atoms_A": [["Al", 0.999, 9.836, 8.178]]}, "atoms_between_A": [["Al", -0.999, 13.684, 2.094], ["Al", 0.999, 18.146, 2.301], ["Al", 0.999, 2.928, 2.512], ["Al", 2.996, 7.384, 2.71], ["Al", 0.999, 11.856, 2.904], ["Al", -0.999, 16.322, 3.109], ["Al", 2.996, 1.107, 3.323], ["Al", 0.999, 5.554, 3.526], ["Al", -0.999, 10.018, 3.715], ["Al", 0.999, 14.494, 3.911], ["Al", -0.999, 18.955, 4.13], ["Al", 2.996, 3.726, 4.342], ["Al", 0.999, 8.183, 4.529], ["Al", -0.999, 12.665, 4.719], ["Al", 0.999, 17.134, 4.933], ["Al", 0.999, 1.904, 5.158], ["Al", 2.996, 6.352, 5.346], ["Al", 0.999, 10.827, 5.523], ["Al", -0.999, 15.311, 5.731], ["Al", 2.996, 0.09, 5.97], ["Al", 0.999, 4.526, 6.172], ["Al", 2.996, 8.991, 6.343], ["Al", 0.999, 13.484, 6.529], ["Al", -0.999, 17.951, 6.772], ["Al", 2.996, 2.708, 6.997], ["Al", 0.999, 7.159, 7.164], ["Al", -0.999, 11.646, 7.332], ["Al", 0.999, 16.133, 7.556], ["Al", 0.999, 0.895, 7.82], ["Al", 2.996, 5.33, 7.997], ["Al", 0.999, 9.802, 8.145], ["Al", -0.999, 14.307, 8.347], ["Al", 0.999, 18.762, 8.626], ["Al", 0.999, 3.51, 8.837], ["Al", 2.996, 7.964, 8.976], ["Al", 0.999, 12.462, 9.134], ["Al", -0.999, 16.954, 9.411], ["Al", 2.996, 1.697, 9.678], ["Al", 0.999, 6.134, 9.819], ["Al", -0.999, 10.625, 9.945], ["Al", 0.999, 15.139, 10.163], ["Al", -0.999, 19.566, 10.503], ["Al", 2.996, 4.308, 10.675], ["Al", 0.999, 8.773, 10.78], ["Al", -0.999, 13.288, 10.938], ["Al", 0.999, 17.769, 11.282], ["Al", 0.999, 2.498, 11.532], ["Al", 2.996, 6.944, 11.635], ["Al", 0.999, 11.437, 11.739], ["Al", -0.999, 15.976, 12.048], ["Al", 2.996, 0.708, 12.366], ["Al", 0.999, 5.143, 12.471], ["Al", 2.996, 9.611, 12.535], ["Al", 0.999, 14.137, 12.692], ["Al", -0.999, 18.571, 13.226], ["Al", 2.996, 3.308, 13.383], ["Al", 0.999, 7.752, 13.442], ["Al", -0.999, 12.225, 13.51], ["Al", 0.999, 16.787, 13.954], ["Al", 0.999, 1.504, 14.305], ["Al", 2.996, 5.963, 14.368], ["Al", 0.999, 10.402, 14.408], ["Al", -0.999, 14.916, 14.591], ["Al", 0.999, 19.346, 15.033], ["Al", 0.999, 4.146, 15.072], ["Al", 2.996, 8.608, 15.086], ["Al", 0.999, 13.016, 15.107], ["Al", 0.999, 15.529, 16.355], ["Al", -0.999, 11.225, 16.355], ["Al", 0.999, 6.773, 16.355], ["Al", 2.996, 2.288, 16.355], ["Al", -0.999, 17.589, 16.355], ["Al", 0.999, 13.016, 17.603], ["Al", 2.996, 8.608, 17.624], ["Al", 0.999, 4.146, 17.638], ["Al", 0.999, 19.346, 17.678], ["Al", -0.999, 14.916, 18.119], ["Al", 0.999, 10.402, 18.303], ["Al", 2.996, 5.963, 18.343], ["Al", 0.999, 1.504, 18.405], ["Al", 0.999, 16.787, 18.757], ["Al", -0.999, 12.225, 19.201], ["Al", 0.999, 7.752, 19.269], ["Al", 2.996, 3.308, 19.328], ["Al", -0.999, 18.571, 19.484], ["Al", 0.999, 14.137, 20.018], ["Al", 2.996, 9.611, 20.175], ["Al", 0.999, 5.143, 20.239], ["Al", 2.996, 0.708, 20.345], ["Al", -0.999, 15.976, 20.662], ["Al", 0.999, 11.437, 20.972], ["Al", 2.996, 6.944, 21.076], ["Al", 0.999, 2.498, 21.178], ["Al", 0.999, 17.769, 21.429], ["Al", -0.999, 13.288, 21.773], ["Al", 0.999, 8.773, 21.93], ["Al", 2.996, 4.308, 22.036], ["Al", -0.999, 19.566, 22.208], ["Al", 0.999, 15.139, 22.547], ["Al", -0.999, 10.625, 22.765], ["Al", 0.999, 6.134, 22.892], ["Al", 2.996, 1.697, 23.033], ["Al", -0.999, 16.954, 23.299], ["Al", 0.999, 12.462, 23.577], ["Al", 2.996, 7.964, 23.735], ["Al", 0.999, 3.51, 23.874], ["Al", 0.999, 18.762, 24.084], ["Al", -0.999, 14.307, 24.363], ["Al", 0.999, 9.802, 24.566], ["Al", 2.996, 5.33, 24.714], ["Al", 0.999, 0.895, 24.891], ["Al", 0.999, 16.133, 25.154], ["Al", -0.999, 11.646, 25.379], ["Al", 0.999, 7.159, 25.547], ["Al", 2.996, 2.708, 25.714], ["Al", -0.999, 17.951, 25.939], ["Al", 0.999, 13.484, 26.181], ["Al", 2.996, 8.991, 26.368], ["Al", 0.999, 4.526, 26.538], ["Al", 2.996, 0.09, 26.74], ["Al", -0.999, 15.311, 26.979], ["Al", 0.999, 10.827, 27.188], ["Al", 2.996, 6.352, 27.365], ["Al", 0.999, 1.904, 27.553], ["Al", 0.999, 17.134, 27.777], ["Al", -0.999, 12.665, 27.992], ["Al", 0.999, 8.183, 28.181], ["Al", 2.996, 3.726, 28.368], ["Al", -0.999, 18.955, 28.58], ["Al", 0.999, 14.494, 28.8], ["Al", -0.999, 10.018, 28.995], ["Al", 0.999, 5.554, 29.184], ["Al", 2.996, 1.107, 29.387], ["Al", -0.999, 16.322, 29.601], ["Al", 0.999, 11.856, 29.806], ["Al", 2.996, 7.384, 30.0], ["Al", 0.999, 2.928, 30.198], ["Al", 0.999, 18.146, 30.41], ["Al", -0.999, 13.684, 30.617]], "upper_crystal": {"fills_the_heights_above_A": 30.718, "vectors_A": [[3.9947, 0.0, 0.0], [-1.9973, 19.6714, 0.0], [1.9973, -4.4616, 0.2028]], "atoms_A": [["Al", 0.999, 9.836, 24.533]]}}, "run_times": ["r²SCAN relaxation between two leads, in our DFT code (209 atoms): 11 s on one H100.", "r²SCAN transmission in our DFT code (287 atoms): 124 s on one H100.", "PBEsol transmission in our DFT code (287 atoms): 100 s on one H100.", "LAK transmission in our DFT code (287 atoms): 192 s on one H100."]}